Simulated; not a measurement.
{"formula": "Li4SrCu3F12", "space_group": "Im-3", "property": "effective masses", "method": {"name": "r²SCAN without spin–orbit coupling or phonons, as the bare bands' conductivity masses, averaged over each edge's carriers at 300 K", "program": "The DFT code and BoltzTraP2 26.3.1"}, "notes": ["The distance to the next band is the least at one k-point, among the states within 0.1 eV of the edge.", "A density-of-states mass is that of one band with both spins which would hold as many carriers.", "The moments are held in their order, which a real crystal may have lost at 300 K. Another order, even of nearly the same energy, can halve or double a heavy mass.", "Values are capped at 50 mₑ. A heavier mass is only rough, and the interpolation's noise can make it far too light.", "Coordinates of k are in the reciprocal axes of the conventional cell.", "The remaining notes are on the crystal's structure and ground state.", "r²SCAN can choose the wrong magnetic order, or give one to a crystal that really has none."], "caution": "Some of these results are doubtful; see the notes after them.", "values": {"electron_mass_mₑ": "over 50", "electron_density_of_states_mass_mₑ": "over 50", "conduction_bottom_at": "H", "distance_to_the_next_conduction_band_of_its_spin_eV": 0.0, "distance_to_the_conduction_bottom_of_the_other_spin_eV": 3.34, "hole_mass_mₑ": 34, "hole_density_of_states_mass_mₑ": 19, "effective_density_of_valence_states_at_300_K_per_cm3": 2.1e+21, "valence_top_at": "Γ", "distance_to_the_next_valence_band_of_its_spin_eV": 0.0, "distance_to_the_valence_top_of_the_other_spin_eV": 0.24}, "structure": {"cell": {"a": 7.409}, "sites": [["Li", "8c", 0.25, 0.25, 0.25], ["Sr", "2a", 0, 0, 0], ["Cu", "6b", 0, 0.5, 0.5], ["F", "24g", 0, 0.1732, 0.3106]], "relaxed_in": "r²SCAN", "starting_structure": "a calculated one from the Alexandria database"}, "ground_state": {"method": "r²SCAN", "program": "dft", "energy_above_hull_meV_per_atom": 0, "magnetic_order": "ferromagnetic", "kind_of_order_is_decided_in_this_method": false}, "notes_on_the_results": {"notes": ["Electrons, whose edge lies at H: 610 mₑ in all directions. Their density-of-states mass, that of one band with both spins which would hold as many carriers as all their valleys do, is 53 mₑ. Three bands of one spin meet at the edge, to within 5 meV. The other spin's edge lies about 3.34 eV higher.", "HSE06 puts the valence top near k = (0.5, 0, 0), so the holes' masses may differ from these.", "The gap of these bands, 2.38 eV, is well under HSE06's, 5.55, but HSE06 can overstate the gaps of such compounds, so either may be the nearer.", "The interpolation failed our checks on a uniform k-mesh of 256 points, so these masses are from one of 729, with any finer points near the band edges.", "The remaining notes are on the crystal's structure and ground state.", "The magnetic order is undecided, since the lowest states are too close to rank with confidence.", "Without a U, the gap in r²SCAN of a compound with moments on an open d shell can be several times too narrow."], "on_the_method": {"known_error": "We have no test on magnets or on bands as narrow as its electrons' and holes', whose masses depend strongly on the functional, and whose real carriers often hop as small polarons."}}, "run_times": {"this_property": ["r²SCAN single point with band energies, 8 runs (20 atoms, 6×6×6 k-mesh, spin-polarised): from 14 s (bands at 23 k-points) to 93 s (bands at 320 k-points) on 16 vCPUs (Intel Xeon), summing to 5.0 min.", "r²SCAN single point with band energies, 2 runs (20 atoms, 6×6×6 k-mesh, bands at 2 k-points, spin-polarised): 15 to 33 s each on 4 vCPUs (Intel Xeon).", "BoltzTraP2, band interpolation and Boltzmann transport, 2 runs (20 atoms, 14 bands): 8 s (143 irreducible k-points) and 9 s (23 irreducible k-points) on 4 vCPUs (Intel Xeon).", "Together these used 85 vCPU-minutes."]}}